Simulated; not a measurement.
{"formula": "Ti4MnCu3", "space_group": "P4/mmm", "property": "relaxed structure and formation energy", "method": {"name": "r²SCAN", "program": "dft", "known_error": "On magnetic metals in our tests, it missed measured formation enthalpies by 0.08 eV per atom and volumes by 2% on average. Its competing phases and elements may have used any of our builds. Put on one zero, their energies agreed within 0.13 meV per atom in nine of ten, but about one magnetic run in fifty ended in another state."}, "notes": ["A learned potential took the relaxation's first steps, and DFT finished it. No distortion of lower symmetry was looked for, except any that an order of spins or orbitals brings, so the crystal may be unstable against one.", "The hull is built from a list of measured and predicted phases of these elements, in the same method. Most of those were relaxed by a learned potential and then loosely by DFT, which in a few left the potential's cell as it was.", "In our tests the cohesive energies of 22 transition metals missed by 0.4 eV per atom on average, and a compound carries its elements' errors in proportion.", "The states at the Fermi level are averaged over about 0.1 eV.", "A label such as Ti1 counts that element's sites, in the structure's order.", "The formation energy is relative to ω-Ti (lower in r²SCAN than its usual form), antiferromagnetic δ-Mn (lower in r²SCAN than its usual form) and fcc Cu.", "Our list of phases has no other structure of this formula, so none was compared.", "r²SCAN can give a metal moments that are too large, or that the real one lacks, and can choose the wrong order."], "structure": {"cell": {"a": 3.015, "c": 12.338}, "sites": [["Ti", "2g", 0, 0, 0.1148], ["Ti", "2g", 0, 0, 0.3722], ["Mn", "1c", 0.5, 0.5, 0], ["Cu", "1d", 0.5, 0.5, 0.5], ["Cu", "2h", 0.5, 0.5, 0.2399]], "relaxed_in": "r²SCAN", "before_relaxation": {"source": "a calculated one from the Alexandria database", "space_group": "P4/mmm", "cell": {"a": 3.025, "c": 12.466}, "sites": [["Ti", "2g", 0, 0, 0.1138], ["Ti", "2g", 0, 0, 0.3715], ["Mn", "1c", 0.5, 0.5, 0], ["Cu", "1d", 0.5, 0.5, 0.5], ["Cu", "2h", 0.5, 0.5, 0.2425]]}}, "values": {"formation_energy_eV_per_atom": -0.11, "energy_above_hull_meV_per_atom": 43, "cohesive_energy_eV_per_atom": 4.32, "band_gap_eV": 0.0, "states_at_fermi_level_per_eV_per_atom": 0.7, "unenhanced_sommerfeld_coefficient_mJ_per_K2_per_mol_of_atoms": 1.65, "density_g_per_cm3": 6.47, "volume_Å3_per_atom": 14.02, "magnetic_order": "ferrimagnetic", "kind_of_order_is_decided_in_this_method": true, "net_moment_μB_per_formula_unit": 2.66, "dimensions_of_bonding": 3, "is_polar": false, "nearest_neighbours_Å": {"Ti–Mn": 2.56, "Ti–Cu": 2.63}, "neighbours": {"Ti1": "4 Mn at 2.56 Å, 4 Cu at 2.63 Å and 6 Ti (1 at 2.83, 4 at 3.02 and 1 at 3.18 Å)", "Ti2": "8 Cu (4 at 2.65 and 4 at 2.69 Å) and 6 Ti (4 at 3.02, 1 at 3.15 and 1 at 3.18 Å)", "Mn": "8 Ti at 2.56 Å, 2 Cu at 2.96 Å and 4 Mn at 3.02 Å", "Cu1": "8 Ti at 2.65 Å and 4 Cu at 3.02 Å", "Cu2": "8 Ti (4 at 2.63 and 4 at 2.69 Å), 1 Mn at 2.96 Å and 4 Cu at 3.02 Å"}, "lowest_mixture_of_other_formulas": [{"formula": "Ti2MnCu2", "space_group": "I4/mmm", "share_of_atoms": 0.625, "formation_energy_eV_per_atom": -0.175, "structure_is_from": "our own calculations"}, {"formula": "Ti2Cu", "space_group": "I4/mmm", "share_of_atoms": 0.375, "formation_energy_eV_per_atom": -0.117, "structure_is_from": "the Materials Project"}], "energy_above_that_mixture_meV_per_atom": 43}, "run_times": {"relaxation_and_ground_state": ["The learned potential PET-OMat, first guess at the structure, which DFT may not use (8 atoms): 16 s on 4 vCPUs (AMD EPYC).", "r²SCAN single point, 13 runs: from 7 s (8 atoms, 256 k-points, light settings) to 92 s (16 atoms, 128 k-points, spin-polarised, light settings) on 4 vCPUs (Intel Xeon), summing to 7.5 min.", "r²SCAN single point (16 atoms, 128 k-points, spin-polarised, light settings): 13 s on 16 vCPUs (AMD EPYC).", "r²SCAN relaxation, 3 runs (8 atoms, spin-polarised): from 10 s (324 k-points, 6 steps) to 19 s (288 k-points, 10 steps) on 16 vCPUs (AMD EPYC), summing to 39 s.", "r²SCAN single point, 3 runs (spin-polarised, light settings): from 49 s (8 atoms, 256 k-points) to 3.3 min (16 atoms, 128 k-points) on 4 vCPUs (Intel Xeon), summing to 6.4 min.", "r²SCAN single point (16 atoms, 128 k-points, spin-polarised, light settings): 5.3 min on 16 vCPUs (AMD EPYC).", "r²SCAN single point with band energies (8 atoms, 768 k-points, bands at 207 k-points, spin-polarised): 18 s on 16 vCPUs (AMD EPYC).", "Together these used 2.7 vCPU-hours."]}}